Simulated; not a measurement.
{"formula": "MgC2S2O6F6", "space_group": "R-3", "property": "lattice thermal conductivity", "of": {"temperature_K": 300}, "method": {"name": "the phonons' Boltzmann equation with three-phonon, four-phonon and isotope scattering, and wave-like tunnelling between branches, on forces from r²SCAN+rVV10", "program": "The DFT code, phono3py 4.13 and FourPhonon 1.3, with our own scripts for the force constants", "known_error": "In our tests near 300 K, some in PBEsol, crystals that were too anharmonic for this method or had imaginary modes came out at 0.3 to 4 times the measured value."}, "notes": ["The crystal is taken as perfectly ordered, and any mixing of its elements on one kind of site, as in a solid solution, would usually lower the conductivity, and greatly if their masses differ widely.", "Wavevectors q are in the reciprocal axes of the conventional cell.", "The remaining notes are on the crystal's structure and ground state.", "The gap in r²SCAN+rVV10 is typically 20 to 30% too narrow, by our tests."], "caution": "Some of these results are doubtful; see the notes after them.", "structure": {"cell": {"a": 4.942, "c": 30.427}, "sites": [["Mg", "3a", 0, 0, 0], ["C", "6c", 0, 0, 0.2211], ["S", "6c", 0, 0, 0.2817], ["O", "18f", 0.0301, 0.4039, 0.3734], ["F", "18f", 0.0294, 0.2671, 0.2066]], "relaxed_in": "r²SCAN+rVV10", "starting_structure": "a calculated one from the Materials Cloud three-dimensional crystals database, as copied in the data set Massive Atomic Diversity"}, "values": {"conductivity_W_per_m_K": null}, "ground_state": {"method": "r²SCAN+rVV10", "program": "dft", "energy_above_hull_meV_per_atom": 144, "magnetic_order": "none"}, "notes_on_the_results": {"notes": ["The conductivity isn't settled, since the calculation gives its phonons a mean width of 18.3% of their frequencies, counting none as over 100%, which is too wide for the method, whose limit is 8%. That width may be the method's error, since the crystal has stiff bonds, with phonons up to 1329 cm⁻¹, and where such bonds swing, as in a molecular ion, this method can overstate four-phonon scattering. Without four-phonon scattering, whose calculated rates are unsure once they are so high, the mean width would be 2.4%. The fitted force constants give no imaginary phonon.", "Much of the heat would pass by tunnelling between modes, which this method overestimates in a crystal of weakly bound layers, chains or molecules. The solution itself came to 1.09 W/(m K), as a mean over directions. That and the figures below may be far off, and count as no values. In our tests, crystals that were too anharmonic mostly came out at 0.4 to 0.9 times their measured conductivities, but CuI at 4 times. The force constants were fitted to the forces in 82 randomly displaced supercells, with Born charges found by perturbation theory with r²SCAN.", "By direction, the solution came to 1.39 W/(m K) in the plane of a and b, and 0.49 along c. The lowest isn't settled, since much of it is tunnelling between modes, which this method overestimates across weakly bound layers or chains.", "The heat capacity is 2.06 MJ/(m³ K). In displacements as large as classical thermal motion's, the cubic forces are 13% of the harmonic ones. The strongest bonds set that figure, which says little of a loosely held atom. Over all the modes, most of which carry little heat, the phonons' widths are on average 18.3% of their frequencies, and would be 2.4% without four-phonon scattering. Four-phonon collisions make 44% of the scattering of those that carry the heat.", "Half of the heat is carried by phonons below 116 cm⁻¹, and nine tenths below 362, in a spectrum that reaches 1329 and whose widest gap runs from 770 to 1033. Half is carried by free paths of over 1.5 nm, in modes that hold 4.5% of the heat capacity. Half is carried by phonons that are faster than 1.8 km/s, and half by those that live longer than 0.88 ps. These medians follow whichever modes still carry the heat, so more scattering can raise them.", "By frequency, in steps of 100 cm⁻¹ from zero, the shares of the heat are 37, 41, 5, 9, 2 and 0%, with 5% above 600. By branch, counted from the lowest at each wavevector, the first 6 carry 9, 9, 6, 0, 0 and 0%, and the other 45 together 76%.", "These are the 8 modes with the largest shares of the heat on this mesh of 441 wavevectors, each with its number of equivalent wavevectors, its frequency, speed and lifetime, and their joint share: branch 3 at q = (0, 0, 1/3), ×2, 14 cm⁻¹, 3.7 km/s, 14 ps, 2.4%; branch 1 at q = (1/7, 0, 0), ×6, 20 cm⁻¹, 2.1 km/s, 2.3 ps, 1.7%; branch 2 at q = (1/7, 0, 1/3), ×6, 30 cm⁻¹, 2.1 km/s, 2.4 ps, 1.5%; branch 2 at q = (1/7, 0, 2/3), ×6, 32 cm⁻¹, 2.1 km/s, 2.9 ps, 1.4%; branch 1 at q = (0, 1/7, 1/3), ×6, 23 cm⁻¹, 2.0 km/s, 2.3 ps, 1.4%; branch 2 at q = (1/7, 0, 1), ×6, 34 cm⁻¹, 2.0 km/s, 2.5 ps, 1.0%; branch 2 at q = (1/7, 0, 0), ×6, 29 cm⁻¹, 2.1 km/s, 1.3 ps, 0.9%; branch 1 at q = (1/7, 0, 1/3), ×6, 21 cm⁻¹, 1.6 km/s, 2.3 ps, 0.9%. The modes nearest Γ also stand for the longer waves that the mesh misses, so their shares, and those of the lowest frequencies, depend on the mesh. The four-phonon rates are sampled at random, so the lifetime and share of a mode that is scattered mostly that way can be far off.", "It would be 64% higher without four-phonon scattering, the same with one isotope of each element, and the same by relaxation times. Tunnelling between modes gives 66% of it, or 0.72 W/(m K), which is left out of the shares of the heat above. In grains of 100 nm, whose walls scatter every phonon, it is 1.08 W/(m K), or 99% as much. Of the heat in those grains, tunnelling aside, half is carried below 121 cm⁻¹ and nine tenths below 363, and the lowest three branches carry 23%. Tunnelling isn't calculated again for the mean values without four-phonon scattering, with one isotope of each element and in grains, but is held at 0.72 W/(m K).", "By the fitted force constants, the lowest optical mode at Γ is 59 cm⁻¹, moving the atoms mostly perpendicular to c, with 82% of its kinetic energy on F; and the lowest mode of the waves that double the cell, at q = (0, 0, 3/2), is 22 cm⁻¹, moving the atoms mostly perpendicular to c, with 37% of its kinetic energy on O, 25% on F and 24% on S. Under 40 cm⁻¹ the fit can be off by tens of cm⁻¹, and can hide a weak instability.", "At 300 K its phonons are strongly damped. Heat then also shifts their frequencies, which is left out, and can change the value by a third or more. The widths and the four-phonon share may be too high, and the conductivity too low, since the crystal has stiff bonds, with phonons up to 1329 cm⁻¹, and where such bonds swing, as in a molecular ion, this method can overstate four-phonon scattering.", "In its harmonic spectrum, by frozen waves, a mode at Γ or on the zone's boundary is too soft, beside the calculation's noise, to be sure of its frequency or that it's real."]}, "run_times": {"this_property": ["Drawing of randomly displaced supercells: 2 s on 4 vCPUs (AMD EPYC).", "r²SCAN+rVV10 single point, 86 runs: from 7 s (51 atoms, 2×2×2 k-mesh) to 24 s (85 atoms, 2×2×2 k-mesh) on 16 vCPUs (AMD EPYC), summing to 16 min.", "r²SCAN DFPT permittivity and Born charges with their ground state (17 atoms, 49 k-points, further k-points of its own for the field's response): 9 s on 16 vCPUs (AMD EPYC).", "phono3py and FourPhonon, phonon Boltzmann transport with three-phonon scattering and randomly sampled four-phonon processes, after a fit of force constants to given forces (17 atoms, 441 three-phonon q-points): 5.0 min on 16 vCPUs (AMD EPYC).", "Together these used 5.7 vCPU-hours."]}}